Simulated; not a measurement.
{"material": "amorphous Zr₇₅Mo₂₅", "nominal_atomic_percent": {"Mo": 25.0, "Zr": 75.0}, "how_its_cells_were_made": "The learned potential PET-MAD-S 1.6 cooled 6 melts of about 100 atoms (starting temperature 1800 to 2000 K) at 14 to 16 K/ps, with its pressure corrected to DFT's, to 45% of their starting temperature, and then to 300 K in a few ps. VASP, in r²SCAN at one k-point, without spin, then relaxed each glass's atoms and volume at 0 K. So fast a quench leaves more disorder than a real glass has, and the composition may really crystallise or unmix.", "cells": 6, "density": {"method": "The volume that VASP's r²SCAN gave after the learned potential's quench.", "known_error": "Against 31 measured amorphous metals it was 3% high on average, and its root-mean-square error in a change was 9%.", "g_per_cm3": 7.2}, "resistivity": {"method": "Calculated by the Kubo–Greenwood formula, in r²SCAN without spin, by our plane-wave PAW DFT code, at 500 eV on a shifted 3×3×3 mesh. The formula's delta function is broadened to a half-width of 0.1 eV at 1/e of its height. The cells' conductivities are averaged over the axes and then over the cells. The structure is VASP's relaxed one, with no thermal motion, so the temperature enters only by the Fermi function. Spin–orbit coupling, localisation beyond the cell, and a real sample's impurities, voids and surfaces are left out.", "known_error": "It narrowly missed our bar on 93 measured amorphous metals with under 40% of Mn, Fe and Co. It was about 10% low on average, and the root-mean-square error of the logarithm was 26% (32% among films), against 53% for one constant. By a split made afterwards, the 71 that are based on transition metals give 21% against 28%, with 83% of clearly different pairs in the right order, where our bar is 85%. All ten that measure over 300 µΩ cm came out at 0.4 to 0.7 of that. Only one of the 93 held nitrogen, and none was a boride or phosphide of an early transition metal.", "numerical_tests": "In tests on other cells, a 4×4×4 mesh moved seven resistivities by −2 to +7%. In PBEsol, 200 atoms moved three glasses' by about 1%, and raised a better conductor's by 19%. Our own sum on VASP's matrix elements agreed within 3% in three cells, in r²SCAN and PBEsol.", "cautions": ["Some of these results are doubtful; see the notes after them."], "at_300_k_microohm_cm": 136.0, "its_standard_error_over_the_cells": 1.0, "by_cell_microohm_cm": {"1": 137.0, "2": 135.0, "3": 142.0, "4": 138.0, "5": 135.0, "6": 132.0}, "at_other_broadenings_microohm_cm": {"0.05 eV": 138.0, "0.2 eV": 134.0, "0.4 eV": 130.0}, "notes_on_the_results": {"cautions": ["In cell 3, the program found no broadening at which the conductivity is level at 300 K.", "Among the checked alloys that were calculated at 100 to 200 µΩ cm, one constant did as well as this method (22%), so a small difference from another such alloy may not be real."]}}, "thermal_conductivity": {"method": "The electrons' part is from the same Kubo–Greenwood sums, in r²SCAN without spin, by our plane-wave PAW DFT code. The vibrations' part is by the harmonic theory of Allen and Feldman, in r²SCAN without spin, by our plane-wave PAW DFT code. That relaxed the atoms of cells 1 and 2 again, and found the force constants by perturbation theory, at 500 eV and Γ with the levels smeared by 0.2 eV. They were interpolated to 4×4×4 wavevectors, and the theory's delta function was given a standard deviation of 0.44 to 0.45 meV. The structure is frozen at every temperature. Anharmonicity and the long free paths of sound waves are left out.", "known_error": "It failed our check on 17 totals from laboratories, with a root-mean-square error of the logarithm of 44%, against 42% for a guess from one resistivity for all. Without one paper's three Fe–Sn films, whose values are indirect, those are 27 and 39%. By a split made afterwards, the seven non-magnetic ones, all bulk glasses of Zr or Pd, give 9 and 15%, but are too few to judge by. The electrons' part has the resistivity's error. In five non-magnetic glasses the vibrations' part was 0.4 to 0.8 of what the measured total leaves after the Wiedemann–Franz law. Only room temperature was compared.", "total_at_300_k_w_per_m_k": 6.04, "electrons_part_at_300_k_w_per_m_k": 5.41, "their_lorenz_number_v2_per_k2": 2.46e-08, "vibrations_part_at_300_k_w_per_m_k": 0.63, "total_by_temperature_w_per_m_k": {"100 K": 2.31, "150 K": 3.28, "200 K": 4.21, "250 K": 5.12, "300 K": 6.04, "400 K": 7.87, "500 K": 9.72, "600 K": 11.6}}, "thermopower": {"method": "The same Kubo–Greenwood sums, in r²SCAN without spin, by our plane-wave PAW DFT code.", "known_error": "It isn't converged in the mesh or the broadening, and halving or doubling that flipped its sign in about a third of 270 alloys. In three papers' nine glasses, eight of them based on Ca or Ga, its sign was right, and its root-mean-square error was 4 µV/K, against 6 for guessing zero. It didn't follow their changes with composition.", "at_300_k_microvolt_per_k": 1.7, "its_standard_error_over_the_cells": 0.7, "at_other_broadenings_microvolt_per_k": {"0.05 eV": 4.0, "0.2 eV": 1.2}}, "density_of_states": {"method": "Our sums over the same levels, in r²SCAN without spin, by our plane-wave PAW DFT code, each broadened by exp(−x²/s²) with s = 0.15 eV, and counting both spins.", "known_error": "It wasn't checked against measurements. A measured Sommerfeld coefficient is larger than the bare one, by the electrons' coupling to vibrations and spins.", "at_the_fermi_level_per_ev_and_atom": 1.1, "bare_sommerfeld_coefficient_mj_per_k2_and_mole_of_atoms": 2.5, "by_depth_below_the_fermi_level_per_ev_and_atom": {"0.5 eV": 1.25, "1 eV": 1.33, "1.5 eV": 1.33, "2 eV": 1.14, "2.5 eV": 1.09, "3 eV": 1.24, "3.5 eV": 0.63, "4 eV": 0.21, "4.5 eV": 0.1, "5 eV": 0.09, "5.5 eV": 0.07, "6 eV": 0.01, "6.5 eV": 0.0, "7 eV": 0.0, "7.5 eV": 0.0, "8 eV": 0.0}}, "thermodynamics": {"method": "Our harmonic sums over the modes of cells 1 and 2, in r²SCAN without spin, by our plane-wave PAW DFT code, at constant volume and with no part for electrons or spins.", "known_error": "They weren't checked against measurements. They leave out anharmonicity, expansion, the glass transition and the configurational entropy.", "heat_capacity_j_per_g_k": {"100 K": 0.198, "150 K": 0.233, "200 K": 0.248, "250 K": 0.256, "300 K": 0.26, "400 K": 0.264, "500 K": 0.266, "600 K": 0.267}, "vibrational_entropy_at_300_k_j_per_k_and_mole_of_atoms": 39.2, "zero_point_energy_mev_per_atom": 24.6}, "run_times": ["r²SCAN ground state and Kubo–Greenwood sums in our DFT code, 6 runs (100 atoms): 384 to 482 s each on 16 vCPUs (AMD EPYC).", "r²SCAN relaxation, perturbation theory and Allen–Feldman sums in our DFT code, 2 runs (100 atoms): 3,953 to 3,990 s each on 16 vCPUs (AMD EPYC)."]}